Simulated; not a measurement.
{"material": "amorphous Si₀.₈Tm₀.₂O₁.₉ on Si", "family": "amorphous insulators on silicon, germanium and other cubic channels", "design": {"channel": "Si", "host": "Si", "guest": "Tm", "share": 0.2, "nitrogen": 0}, "what": "one cell of amorphous Si₀.₈Tm₀.₂O₁.₉", "formula": "Tm8O76Si32", "method": "Quenched from the melt with the learned potential PET-MAD, which also gave the vibrations, and relaxed with its cell in r²SCAN (our DFT code). The gap with vibrations is from one snapshot, so its difference from the gap at rest is noisy. A gap is at Γ. It passes over one filled level for every 20 anions, and up to as many empty ones that are spread over fewer than ten atoms. The optical permittivity is from r²SCAN in VASP.", "check_against_measurements": {"summary": "This method failed its check, against internal photoemission from one group on 12 channels and photoemission from seven groups on silicon. Between channels, a change in the insulator's conduction edge over the channel's valence edge was 0.68 eV off (root mean square), where 0.5 was allowed and predicting no change gives 0.70. A change of insulator was 0.69 eV off for electrons, against 0.64, and 0.87 for holes, against 0.92. Without silica, both were about twice as far off as predicting no change. Against internal photoemission, the conduction edges of insulators other than silica lay 0.5 eV too low on silicon, on average, and 0.5 eV too high on germanium. Barriers for holes were 0.7 eV too high on average, and Al₂O₃'s and HfO₂'s on silicon 0.9 to 2.3 eV too high. Nine of the alloy channels weren't compared, SiGe among them. The channel's gap, which the barrier for electrons subtracts, is unchecked, as are the density, the permittivity and the bonds.", "properties": {}}, "known_limit": "Where our DFT code holds a lanthanide's 4f shell in the core, it uses pslibrary's PAW files with an added f projector. That projector was set by agreement with VASP, so a repeat in VASP isn't wholly independent.", "caveats": ["The learned potential treated Tm as Lu. DFT has Tm with its 4f shell in the core, so the edges leave out any 4f levels.", "By our own rule, a cell is partly crystallised if its cations' strongest Bragg peak is over half a perfect crystal's. Glassy ones have 0.15 to 0.4 of it, and some lie between.", "The hybrid's gaps of these glasses can miss those of real films by about 2 eV either way. Silica's is 9.9 eV against a measured 8.9 (Afanas'ev and Stesmans, 2000)."], "quench_ps": 13.8, "partly_crystallised": false, "density_g_cm3": 3.534, "optical_permittivity_zz": 2.412, "gap_ev": {"r2scan": 5.135, "hse06": 6.239, "dielectric_dependent_pbe0": 8.643, "dielectric_dependent_pbe0_with_vibrations": 8.098}, "cations": {"Si": {"anions_around": 4.062, "median_bond_angstrom": 1.623}, "Tm": {"anions_around": 6.375, "median_bond_angstrom": 2.279}}, "largest_force_left_ev_angstrom": 0.062, "structure_from_learned_potential": {"lattice_angstrom": [[11.848, 0.0, 0.0], [0.0, 11.848, 0.0], [0.0, 0.0, 11.848]], "sites_fractional": [["O", 0.6676, 0.7782, 0.8274], ["O", 0.7757, 0.6267, 0.966], ["O", 0.5253, 0.796, 0.6566], ["O", 0.4099, 0.2457, 0.4158], ["Si", 0.3203, 0.3057, 0.3299], ["O", 0.6734, 0.1259, 0.0722], ["O", 0.2777, 0.1699, 0.5706], ["Si", 0.0876, 0.228, 0.3751], ["Tm", 0.2471, 0.1732, 0.9845], ["Si", 0.2236, 0.9002, 0.3495], ["O", 0.1419, 0.0162, 0.654], ["Si", 0.4297, 0.8731, 0.7152], ["Si", 0.3945, 0.623, 0.0898], ["O", 0.3131, 0.806, 0.718], ["Si", 0.8199, 0.9168, 0.6299], ["O", 0.3535, 0.3833, 0.5775], ["Si", 0.8125, 0.3527, 0.8083], ["Tm", 0.0019, 0.205, 0.105], ["Si", 0.5675, 0.2763, 0.7266], ["Si", 0.8463, 0.7559, 0.2762], ["O", 0.1854, 0.641, 0.7823], ["O", 0.9186, 0.2708, 0.7779], ["O", 0.818, 0.2901, 0.1393], ["O", 0.9515, 0.8862, 0.6554], ["Si", 0.0963, 0.6734, 0.3152], ["Si", 0.215, 0.7685, 0.8071], ["O", 0.3153, 0.5875, 0.5407], ["O", 0.745, 0.7994, 0.6212], ["O", 0.8039, 0.8812, 0.3099], ["O", 0.1391, 0.8626, 0.1034], ["O", 0.3063, 0.3711, 0.9394], ["Si", 0.387, 0.2504, 0.5508], ["O", 0.5547, 0.1352, 0.7983], ["O", 0.7855, 0.6509, 0.3378], ["O", 0.2617, 0.7929, 0.9319], ["O", 0.99, 0.189, 0.2892], ["Tm", 0.2279, 0.5169, 0.6724], ["Si", 0.4445, 0.3469, 0.9402], ["O", 0.0837, 0.1277, 0.4722], ["O", 0.82, 0.0009, 0.5255], ["O", 0.434, 0.1025, 0.1982], ["O", 0.4427, 0.2285, 0.0217], ["O", 0.9802, 0.7466, 0.3007], ["O", 0.3429, 0.9212, 0.2876], ["O", 0.0679, 0.3523, 0.4208], ["Si", 0.4383, 0.0582, 0.7867], ["O", 0.5975, 0.269, 0.2037], ["O", 0.881, 0.1516, 0.9584], ["O", 0.1268, 0.5014, 0.0004], ["O", 0.6998, 0.2694, 0.7933], ["O", 0.3164, 0.5093, 0.1107], ["O", 0.3475, 0.9441, 0.0729], ["Tm", 0.6066, 0.5834, 0.9978], ["Si", 0.2665, 0.8319, 0.0587], ["O", 0.1787, 0.313, 0.1029], ["O", 0.1928, 0.7669, 0.345], ["Tm", 0.7093, 0.109, 0.8989], ["O", 0.1047, 0.5982, 0.1999], ["O", 0.4967, 0.2163, 0.6213], ["O", 0.4407, 0.6395, 0.9639], ["O", 0.4688, 0.9301, 0.8376], ["Si", 0.6437, 0.7427, 0.6969], ["Si", 0.0808, 0.9736, 0.159], ["O", 0.0836, 0.2165, 0.923], ["Si", 0.8142, 0.4186, 0.076], ["O", 0.1397, 0.0827, 0.0998], ["O", 0.1133, 0.9657, 0.2944], ["O", 0.9885, 0.6697, 0.0285], ["O", 0.1094, 0.8561, 0.7999], ["O", 0.7737, 0.9631, 0.7619], ["O", 0.4888, 0.4938, 0.4121], ["O", 0.2855, 0.429, 0.3743], ["O", 0.0787, 0.4724, 0.6035], ["O", 0.2127, 0.2235, 0.3175], ["Si", 0.039, 0.5592, 0.0869], ["Si", 0.4741, 0.2232, 0.1568], ["Si", 0.1908, 0.0689, 0.5412], ["Si", 0.4253, 0.9641, 0.1869], ["O", 0.7068, 0.9426, 0.9694], ["O", 0.7193, 0.4375, 0.3411], ["Si", 0.758, 0.8704, 0.8673], ["Tm", 0.7188, 0.9506, 0.154], ["O", 0.7582, 0.1091, 0.2665], ["Si", 0.3698, 0.4861, 0.4722], ["O", 0.512, 0.6042, 0.1617], ["Si", 0.8628, 0.7157, 0.0102], ["O", 0.7065, 0.4822, 0.121], ["O", 0.991, 0.0526, 0.7973], ["O", 0.9475, 0.0039, 0.1592], ["Si", 0.9734, 0.1722, 0.8582], ["Tm", 0.8954, 0.0328, 0.3619], ["O", 0.9393, 0.4655, 0.1122], ["Si", 0.2308, 0.4256, 0.046], ["O", 0.8152, 0.3893, 0.9406], ["O", 0.3979, 0.3212, 0.2163], ["O", 0.4729, 0.3329, 0.8097], ["O", 0.3195, 0.7305, 0.1333], ["O", 0.6066, 0.3902, 0.6503], ["O", 0.8177, 0.7659, 0.1366], ["O", 0.0972, 0.5836, 0.4153], ["Si", 0.0383, 0.4748, 0.4757], ["O", 0.8734, 0.818, 0.9177], ["O", 0.5334, 0.4222, 0.0017], ["O", 0.5504, 0.9164, 0.1856], ["Si", 0.7176, 0.2022, 0.1763], ["Si", 0.7832, 0.5308, 0.4109], ["Si", 0.6886, 0.4979, 0.6498], ["O", 0.9073, 0.4923, 0.4478], ["O", 0.7995, 0.4579, 0.7241], ["O", 0.7204, 0.5524, 0.5306], ["Tm", 0.569, 0.4595, 0.2575], ["O", 0.3318, 0.1173, 0.8426], ["O", 0.4153, 0.0004, 0.6599], ["O", 0.2372, 0.9616, 0.4702], ["O", 0.6324, 0.6072, 0.7118], ["Si", 0.0487, 0.9507, 0.7267]]}, "structure_after_r2scan": {"lattice_angstrom": [[11.71, -0.125, -0.039], [-0.125, 11.684, 0.311], [-0.039, 0.311, 11.913]], "sites_fractional": [["O", 0.667, 0.7543, 0.8391], ["O", 0.81, 0.592, 0.9903], ["O", 0.516, 0.7899, 0.6734], ["O", 0.4126, 0.2477, 0.4141], ["Si", 0.3231, 0.3167, 0.3313], ["O", 0.681, 0.1256, 0.0633], ["O", 0.2783, 0.1645, 0.5676], ["Si", 0.0856, 0.23, 0.3664], ["Tm", 0.2555, 0.1552, 0.9963], ["Si", 0.2158, 0.9052, 0.3496], ["O", 0.1367, 0.0099, 0.652], ["Si", 0.4239, 0.8663, 0.7328], ["Si", 0.4021, 0.6384, 0.0938], ["O", 0.3048, 0.7994, 0.7394], ["Si", 0.8122, 0.9123, 0.6317], ["O", 0.3608, 0.3757, 0.5785], ["Si", 0.8189, 0.3564, 0.8075], ["Tm", 0.0064, 0.2383, 0.0926], ["Si", 0.5703, 0.2679, 0.7232], ["Si", 0.8444, 0.7467, 0.2758], ["O", 0.1683, 0.6311, 0.7854], ["O", 0.9228, 0.2736, 0.7742], ["O", 0.8193, 0.2977, 0.1297], ["O", 0.9435, 0.8818, 0.6619], ["Si", 0.0992, 0.6694, 0.3203], ["Si", 0.1991, 0.757, 0.8195], ["O", 0.3215, 0.5834, 0.554], ["O", 0.736, 0.7928, 0.6286], ["O", 0.7957, 0.8667, 0.3132], ["O", 0.1301, 0.8649, 0.1137], ["O", 0.312, 0.4216, 0.9016], ["Si", 0.3921, 0.2445, 0.5495], ["O", 0.5619, 0.1285, 0.7995], ["O", 0.7874, 0.6317, 0.3316], ["O", 0.2366, 0.77, 0.9494], ["O", 0.9917, 0.1907, 0.2759], ["Tm", 0.2365, 0.5047, 0.6908], ["Si", 0.4464, 0.3764, 0.9096], ["O", 0.0816, 0.1255, 0.4651], ["O", 0.8139, 0.9963, 0.523], ["O", 0.4054, 0.1211, 0.1621], ["O", 0.4377, 0.2739, 0.0136], ["O", 0.9806, 0.7382, 0.2951], ["O", 0.3295, 0.9403, 0.2795], ["O", 0.0617, 0.3515, 0.4137], ["Si", 0.4419, 0.0515, 0.796], ["O", 0.5964, 0.2659, 0.1926], ["O", 0.8962, 0.1539, 0.9598], ["O", 0.1285, 0.513, 0.001], ["O", 0.7023, 0.2726, 0.7995], ["O", 0.3269, 0.5176, 0.0949], ["O", 0.3303, 0.951, 0.0624], ["Tm", 0.6148, 0.6044, 0.9995], ["Si", 0.2533, 0.8293, 0.0648], ["O", 0.2009, 0.3168, 0.0762], ["O", 0.1934, 0.7684, 0.3478], ["Tm", 0.7236, 0.1059, 0.8962], ["O", 0.1181, 0.5906, 0.212], ["O", 0.5034, 0.2048, 0.6176], ["O", 0.4531, 0.6776, 0.9738], ["O", 0.4713, 0.9207, 0.8507], ["Si", 0.635, 0.7321, 0.705], ["Si", 0.0628, 0.9724, 0.1628], ["O", 0.1018, 0.216, 0.909], ["Si", 0.8158, 0.4427, 0.0624], ["O", 0.1168, 0.0882, 0.102], ["O", 0.0983, 0.9657, 0.2987], ["O", 0.0041, 0.6827, 0.0491], ["O", 0.0995, 0.8522, 0.8102], ["O", 0.7651, 0.954, 0.7623], ["O", 0.4937, 0.5013, 0.4184], ["O", 0.2886, 0.4366, 0.3795], ["O", 0.0951, 0.446, 0.6084], ["O", 0.2126, 0.2358, 0.3096], ["Si", 0.0513, 0.562, 0.0977], ["Si", 0.467, 0.2449, 0.1457], ["Si", 0.1876, 0.0652, 0.5385], ["Si", 0.4108, 0.9781, 0.1745], ["O", 0.7056, 0.9318, 0.9706], ["O", 0.7251, 0.4181, 0.357], ["Si", 0.7518, 0.8598, 0.8709], ["Tm", 0.7168, 0.9499, 0.1544], ["O", 0.7551, 0.1074, 0.2608], ["Si", 0.3742, 0.4883, 0.4802], ["O", 0.518, 0.6051, 0.1648], ["Si", 0.8743, 0.7087, 0.0219], ["O", 0.6961, 0.4738, 0.1183], ["O", 0.9861, 0.0522, 0.7951], ["O", 0.9265, 0.9807, 0.1653], ["Si", 0.9847, 0.1736, 0.8543], ["Tm", 0.8917, 0.0282, 0.3561], ["O", 0.9481, 0.4644, 0.1168], ["Si", 0.2427, 0.4403, 0.0219], ["O", 0.8331, 0.3901, 0.9366], ["O", 0.4048, 0.3385, 0.2198], ["O", 0.4652, 0.3216, 0.7925], ["O", 0.3226, 0.7374, 0.1451], ["O", 0.613, 0.3814, 0.642], ["O", 0.811, 0.7562, 0.1359], ["O", 0.0966, 0.5817, 0.4266], ["Si", 0.0427, 0.4642, 0.4857], ["O", 0.8684, 0.8033, 0.9183], ["O", 0.5478, 0.4596, 0.9363], ["O", 0.538, 0.937, 0.1788], ["Si", 0.7199, 0.2046, 0.1656], ["Si", 0.7869, 0.5174, 0.4203], ["Si", 0.6883, 0.4963, 0.647], ["O", 0.9077, 0.4841, 0.4747], ["O", 0.8031, 0.4651, 0.7215], ["O", 0.7171, 0.5573, 0.5278], ["Tm", 0.5768, 0.4582, 0.2694], ["O", 0.3396, 0.1116, 0.8537], ["O", 0.4108, 0.9956, 0.6733], ["O", 0.2339, 0.9596, 0.4699], ["O", 0.622, 0.5955, 0.7098], ["Si", 0.0419, 0.948, 0.7304]]}, "run_times": ["r²SCAN and HSE06 on the channel's crystal in our DFT code (8 atoms): 26 s on 16 vCPUs (Intel Xeon).", "melt, quench and vibrations of the glass with PET-MAD, 6 runs (116 atoms): 1,670 to 2,416 s each on 4 vCPUs (AMD EPYC, Intel Xeon).", "r²SCAN relaxation of the glass in our DFT code, 6 runs (116 atoms): 146 to 759 s each on 16 vCPUs (AMD EPYC, Intel Xeon).", "levels of the glass in our DFT code, once with HSE06 and twice with dielectric-dependent PBE0, 6 runs (116 atoms): 254 to 1,258 s each on 16 vCPUs (AMD EPYC, Intel Xeon).", "melt and quench of the insulator on the channel with PET-MAD, 10 runs (220 atoms): 534 to 1,383 s each on 16 vCPUs (AMD EPYC, Intel Xeon).", "r²SCAN relaxation of the stack in our DFT code, 10 runs (220 atoms): 83 to 177 s each on 16 vCPUs (AMD EPYC, Intel Xeon)."]}